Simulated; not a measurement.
{"formula": "V4Rh3Ir2", "space_group": "C2/m", "property": "orbital make-up of the electronic states", "method": {"name": "r²SCAN, with Löwdin's projections of the states", "program": "our DFT code", "known_error": "In our tests on 61 crystals, our DFT code and VASP agreed within 0.05 eV on a centre and 1 point on a share nine times in ten, but another choice of orbitals often changes a share by 10 to 60% of itself, and typically moves a centre by 0.1 eV, or by 0.3 for an early metal's d and 0.7 for a metal's p."}, "notes": ["Our DFT code projects the states on free atoms' orbitals, made orthogonal by Löwdin's method, and our own script averages over energy, so counts and shares are approximate.", "A shell's centre is the mean energy of the middle 80% of its filled states, over all its element's atoms, and its marks are the means around their 10% and 90% points. Its count includes its share of the bonds, so a formally empty shell has one too.", "Energies are from the Fermi level, and states are counted down to −12 eV, or −17 for V 3d. A shell may have gaps between its marks, so its centre is a mean and needn't be a level. Weight in a distant band can pull a mark far out, and the centre too.", "Densities of states are of both spins, and are converged to about 5%, except beside narrow peaks and in dips. Those at the Fermi level are averaged over about 0.1 eV, so beside a steep edge they take in its tail.", "The rest of the states lies in shells that aren't named, such as most elements' outer s, or in no orbital, as between the atoms. Most metals' empty p shells aren't projected on, so their neighbours' counts and shares take in part of that weight.", "These states are calculated without spin–orbit coupling, which would split Ir 5d.", "The remaining notes are on the crystal's structure and ground state.", "r²SCAN can give a metal moments that are too large, or that the real one lacks, and can choose the wrong order."], "values": {"filled_shells": {"V 3d": {"electrons_per_atom": 3.8, "centre_eV": -2.1, "lower_mark_eV": -4.9, "upper_mark_eV": -0.3}, "Rh 4d": {"electrons_per_atom": 8.2, "centre_eV": -3.19, "lower_mark_eV": -5.3, "upper_mark_eV": -1.0}, "Ir 5d": {"electrons_per_atom": 7.9, "centre_eV": -3.56, "lower_mark_eV": -5.3, "upper_mark_eV": -1.2}}, "states_at_the_fermi_level_per_eV_per_atom": 0.78, "mean_states_per_eV_per_atom_in_ranges_from_the_fermi_level": {"−1.5 to 0 eV": 1.08, "−0.3 to 0 eV": 0.85, "0 to 0.3 eV": 0.83, "0 to 1.5 eV": 1.09}, "shares_at_the_fermi_level_percent": {"V 3d": 59, "Rh 4d": 19, "Ir 5d": 11, "the rest": 11}, "states_at_the_fermi_level_per_eV_per_atom_of_its_element": {"V 3d": 1.04, "Rh 4d": 0.44, "Ir 5d": 0.37}}, "structure": {"cell": {"a": 8.3, "b": 3.829, "c": 8.01, "beta": 105.5}, "sites": [["V", "4i", 0.0105, 0, 0.3345], ["V", "4i", 0.3359, 0, 0.1087], ["Rh", "2a", 0, 0, 0], ["Rh", "4i", 0.3345, 0, 0.4407], ["Ir", "4i", 0.3307, 0, 0.7789]], "relaxed_in": "r²SCAN", "starting_structure": "a calculated one from the Alexandria database"}, "ground_state": {"method": "r²SCAN", "program": "our DFT code", "energy_above_hull_meV_per_atom": 71, "magnetic_order": "antiferromagnetic"}, "notes_on_the_results": {"notes": ["Within 1.5 eV of the Fermi level the density of states, per eV and atom and averaged over about 0.1 eV, is highest (1.57) at the upper end of that range. Within 1.5 eV of the Fermi level it is lowest (0.78) at the Fermi level."]}, "run_times": {"this_property": ["Our DFT code, r²SCAN single point with density of states (18 atoms, 500 k-points, 2,592-point k-mesh for the density of states, spin-polarised): 4.0 min on 16 vCPUs (AMD EPYC)."]}}